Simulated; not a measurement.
{"formula": "RbKMgCl4", "space_group": "I4mm", "property": "Bader charges", "method": {"name": "r²SCAN+rVV10, with Bader's analysis of the density", "program": "our DFT code", "known_error": "In our tests on over 100 crystals, our DFT code's and VASP's mean charges of an element differed by 0.01 e in the median, and by about 0.3 e at most, in perchlorates, where our DFT code's match a calculation with all the electrons."}, "notes": ["A Bader charge is not an oxidation state: in a salt it's usually smaller, and in an alloy it also counts how the atoms share the space.", "Our own script averages the atoms' charges, and gives any maximum of the density on a bond between two like atoms of a non-metal or metalloid to those atoms.", "The remaining notes are on the crystal's structure and ground state.", "The gap of a halide in r²SCAN+rVV10 is typically 25 to 35% too narrow, by our tests."], "structure": {"cell": {"a": 4.922, "c": 15.826}, "sites": [["Rb", "2a", 0, 0, 0], ["K", "2a", 0, 0, 0.2849], ["Mg", "2a", 0, 0, 0.643], ["Cl", "2a", 0, 0, 0.484], ["Cl", "2a", 0, 0, 0.8006], ["Cl", "4b", 0, 0.5, 0.1453]], "relaxed_in": "r²SCAN+rVV10", "starting_structure": "a calculated one from the Alexandria database"}, "values": {"mean_charges_e": {"Rb": 0.87, "K": 0.88, "Mg": 1.74, "Cl": -0.87}, "mean_basin_volumes_Å3": {"Rb": 27.4, "K": 22.4, "Mg": 5.3, "Cl": 33.1}}, "ground_state": {"method": "r²SCAN+rVV10", "program": "our DFT code", "energy_above_hull_meV_per_atom": 11, "magnetic_order": "none"}, "notes_on_the_results": {"notes": ["The basins leave out 2% of the cell, where the density is under 0.001 electrons per bohr³."]}, "run_times": {"this_property": ["Our DFT code, r²SCAN+rVV10 single point with Bader charges (7 atoms, 243 k-points): 21 s on 4 vCPUs (Intel Xeon)."]}}